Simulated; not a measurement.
{"formula": "Pr3OsO7", "space_group": "Cmcm", "property": "phonon spectrum", "method": {"name": "harmonic phonons by finite displacements in r²SCAN", "program": "Our DFT code for the forces and phonopy 4.13 for the interpolation, with our own scripts for the force constants and sums", "known_error": "In our tests of r²SCAN, 11 of 136 crystals with a measured structure had an imaginary mode, and in 7 crystals whose lowest mode was at 20i to 73i cm⁻¹, VASP's lay within 9 cm⁻¹ of it."}, "notes": ["The force constants are from frozen waves at 8 distinct wavevectors, on a superlattice that is at least 13 Å across.", "Its magnetic state has less symmetry than its space group, as has any distortion that comes with it, which can split modes, and where it makes two kinds of one named point, the softer is listed.", "The LO–TO splitting is from Born charges and ε∞ found by perturbation theory in our DFT code with PBEsol+U, on the crystal as relaxed in PBEsol+U, with a U of 2.5 eV on Os, so the longitudinal modes and the highest frequency are less sure than the rest.", "The zone's boundary is listed only where a wave doubles the cell.", "The dispersion's lines are in the reciprocal axes of the conventional cell, and run from Γ up to the wave that doubles the primitive cell. A point with * is interpolated, which is least sure for the lowest branches, and can make a real mode imaginary. At ζ = 0 the longitudinal modes have their shift for that direction. The moments make some equivalent directions unlike. Each line is only one of those, and its indices don't say which.", "A negative frequency is an imaginary one.", "Wavevectors q are in the reciprocal axes of the conventional cell.", "Our tests of these vibrations against measurement had no crystal with a partly filled 4f shell in the core.", "The values leave out spin–orbit coupling.", "The remaining notes are on the crystal's structure and ground state.", "Pr is calculated as trivalent, with its 4f electrons held in the core, so their moment and levels are left out. Its PAW file is pslibrary's, regenerated with an added f projector that was set by agreement with VASP.", "Pr's filled 4f level can really lie above the anions' bands, and narrow the gap greatly.", "With spin–orbit coupling a gap in r²SCAN is usually too narrow, so it needn't be nearer the real one than the gap without.", "The ground state's values with spin–orbit coupling are our DFT code's without it, plus the changes that VASP finds in r²SCAN, since our DFT code can't add it with our PAW files that hold 4f electrons in the core.", "The magnetic orders were compared without spin–orbit coupling, which is strong on Os, and can change which is lowest.", "r²SCAN can choose the wrong magnetic order, or give one to a crystal that really has none."], "caution": "Some of these results are doubtful; see the notes after them.", "values": {"has_imaginary_modes": true, "most_imaginary_frequency_cm-1": -39, "most_imaginary_at": "q = (1, 0, 0)", "highest_frequency_cm-1": 772, "optical_frequencies_at_gamma_cm-1": [-34, -23, 79, 88, 91, 103, 107, 111, 116, 118, 120, 129, 132, 137, 146, 154, 163, 170, 173, 195, 200, 208, 217, 237, 239, 266, 266, 288, 301, 303, 309, 320, 329, 338, 348, 349, 351, 364, 364, 372, 373, 382, 384, 388, 409, 424, 431, 451, 460, 473, 487, 488, 493, 496, 539, 547, 552, 575, 587, 623, 631, 687, 772], "frequencies_at_zone_boundary_cm-1": {"q = (1, 0, 0)": [-39, -7, 66, 78, 81, 83, 85, 89, 91, 92, 104, 109, 109, 115, 132, 138, 145, 146, 151, 152, 169, 174, 185, 187, 219, 238, 245, 255, 265, 270, 285, 286, 289, 291, 304, 320, 343, 355, 357, 364, 367, 375, 376, 380, 393, 405, 407, 411, 413, 433, 435, 473, 474, 501, 529, 533, 544, 544, 559, 567, 592, 606, 635, 654, 692, 771], "q = (0, 0, 1/2)": [-26, -26, 61, 61, 71, 71, 94, 94, 107, 107, 114, 114, 121, 121, 135, 135, 156, 156, 163, 163, 163, 163, 180, 180, 199, 199, 260, 260, 271, 271, 308, 308, 310, 310, 319, 319, 345, 345, 352, 352, 372, 372, 376, 376, 389, 389, 405, 405, 440, 440, 447, 447, 487, 487, 513, 513, 518, 518, 532, 532, 611, 611, 643, 643, 743, 743], "q = (1, 0, 1/2)": [-25, -25, 72, 72, 89, 89, 94, 94, 101, 101, 106, 106, 122, 122, 127, 127, 139, 139, 162, 162, 174, 174, 180, 180, 212, 212, 252, 252, 260, 260, 291, 291, 301, 301, 326, 326, 332, 332, 358, 358, 377, 377, 387, 387, 399, 399, 412, 412, 420, 420, 445, 445, 482, 482, 528, 528, 550, 550, 601, 601, 609, 609, 610, 610, 741, 741], "q = (1/2, 1/2, 0)": [-24, 33, 37, 57, 64, 65, 75, 100, 100, 107, 109, 113, 116, 121, 134, 134, 141, 141, 156, 162, 172, 174, 179, 211, 217, 221, 235, 258, 273, 278, 285, 290, 295, 310, 321, 325, 336, 344, 355, 373, 373, 374, 380, 382, 385, 388, 400, 407, 409, 435, 442, 452, 477, 497, 502, 524, 540, 552, 559, 563, 590, 612, 626, 661, 686, 772], "q = (1/2, 1/2, 1/2)": [33, 33, 43, 43, 89, 89, 93, 93, 99, 99, 105, 105, 126, 126, 142, 142, 149, 149, 163, 163, 172, 172, 187, 187, 199, 199, 260, 260, 274, 274, 292, 292, 303, 303, 320, 320, 330, 330, 372, 372, 376, 376, 381, 381, 389, 389, 402, 402, 419, 419, 457, 457, 473, 473, 520, 520, 534, 534, 580, 580, 617, 617, 627, 627, 740, 740]}, "dispersion_cm-1": {"(ζ, 0, 0)": {"ζ = 0": [-34, -23, 0, 0, 0, 79, 88, 91, 103, 107, 111, 116, 118, 120, 129, 132, 137, 146, 154, 170, 173, 188, 195, 200, 209, 217, 237, 239, 266, 266, 288, 303, 309, 309, 329, 334, 338, 348, 349, 351, 364, 372, 373, 382, 384, 388, 409, 424, 431, 440, 451, 460, 473, 488, 493, 496, 523, 539, 547, 575, 587, 623, 631, 646, 687, 772], "ζ = 1/2*": [-36, -20, 44, 47, 82, 84, 86, 89, 93, 103, 105, 113, 114, 116, 118, 133, 138, 140, 157, 164, 171, 181, 184, 203, 217, 227, 239, 250, 260, 278, 287, 290, 293, 307, 316, 325, 345, 348, 353, 359, 370, 374, 377, 378, 381, 391, 411, 418, 430, 431, 442, 467, 474, 498, 504, 517, 531, 548, 557, 564, 591, 617, 634, 650, 690, 772], "ζ = 1": [-39, -7, 66, 78, 81, 83, 85, 89, 91, 92, 104, 109, 109, 115, 132, 138, 145, 146, 151, 152, 169, 174, 185, 187, 219, 238, 245, 255, 265, 270, 285, 286, 289, 291, 304, 320, 343, 355, 357, 364, 367, 375, 376, 380, 393, 405, 407, 411, 413, 433, 435, 473, 474, 501, 529, 533, 544, 544, 559, 567, 592, 606, 635, 654, 692, 771]}, "(0, ζ, 0)": {"ζ = 0": [-34, 0, 0, 0, 57, 79, 88, 91, 103, 107, 111, 116, 120, 129, 132, 137, 146, 154, 163, 167, 170, 173, 195, 200, 208, 219, 237, 239, 266, 266, 294, 301, 303, 309, 320, 329, 338, 348, 351, 364, 365, 372, 373, 382, 384, 386, 388, 409, 430, 451, 460, 470, 487, 488, 493, 496, 501, 539, 552, 575, 587, 623, 631, 640, 687, 772], "ζ = 1/2*": [-18, 31, 39, 54, 57, 65, 92, 93, 94, 95, 110, 114, 115, 126, 131, 139, 148, 152, 157, 162, 165, 172, 180, 208, 215, 223, 238, 254, 268, 272, 278, 292, 310, 311, 315, 334, 338, 347, 352, 368, 369, 377, 381, 382, 383, 388, 404, 406, 413, 435, 441, 454, 469, 492, 506, 530, 540, 552, 554, 569, 588, 614, 637, 644, 688, 771], "ζ = 1": [-39, -7, 66, 78, 81, 83, 85, 89, 91, 92, 104, 109, 109, 115, 132, 138, 145, 146, 151, 152, 169, 174, 185, 187, 219, 238, 245, 255, 265, 270, 285, 286, 289, 291, 304, 320, 343, 355, 357, 364, 367, 375, 376, 380, 393, 405, 407, 411, 413, 433, 435, 473, 474, 501, 529, 533, 544, 544, 559, 567, 592, 606, 635, 654, 692, 771]}, "(0, 0, ζ)": {"ζ = 0": [-32, -23, 0, 0, 0, 79, 88, 91, 103, 107, 111, 116, 118, 120, 129, 137, 137, 146, 154, 163, 170, 173, 195, 200, 208, 217, 237, 239, 266, 288, 301, 303, 306, 320, 327, 329, 338, 348, 349, 351, 364, 365, 373, 382, 384, 388, 409, 424, 431, 435, 451, 460, 473, 487, 493, 496, 514, 539, 547, 552, 575, 623, 631, 668, 687, 772], "ζ = 1/4*": [-30, -23, 32, 37, 63, 84, 88, 90, 101, 104, 112, 115, 118, 127, 128, 134, 149, 152, 160, 160, 161, 168, 190, 195, 205, 206, 244, 247, 278, 279, 296, 306, 309, 310, 332, 332, 340, 347, 349, 355, 358, 370, 372, 374, 384, 398, 408, 416, 431, 439, 448, 453, 487, 489, 492, 504, 518, 533, 537, 542, 591, 626, 629, 658, 707, 766], "ζ = 1/2": [-26, -26, 61, 61, 71, 71, 94, 94, 107, 107, 114, 114, 121, 121, 135, 135, 156, 156, 163, 163, 163, 163, 180, 180, 199, 199, 260, 260, 271, 271, 308, 308, 310, 310, 319, 319, 345, 345, 352, 352, 372, 372, 376, 376, 389, 389, 405, 405, 440, 440, 447, 447, 487, 487, 513, 513, 518, 518, 532, 532, 611, 611, 643, 643, 743, 743]}}, "density_of_states": {"bin_width_cm-1": 40, "percent_of_modes": [2, 5, 11, 9, 7, 4, 5, 7, 7, 11, 6, 4, 3, 5, 3, 4, 1, 1, 1, 1], "percent_imaginary": 1.1}, "mean_frequency_cm-1": null, "zero_point_energy_meV_per_atom": null, "vibrational_entropy_J_per_K_mol_atoms": null, "isochoric_heat_capacity_J_per_K_mol_atoms": null}, "structure": {"cell": {"a": 11.078, "b": 7.501, "c": 7.592}, "sites": [["Pr", "4a", 0, 0, 0], ["Pr", "8g", 0.2229, 0.3078, 0.25], ["Os", "4b", 0, 0.5, 0], ["O", "4c", 0, 0.4271, 0.25], ["O", "8g", 0.1313, 0.0282, 0.25], ["O", "16h", 0.124, 0.3157, 0.5381]], "relaxed_in": "r²SCAN", "starting_structure": "a calculated one from the Materials Project"}, "ground_state": {"method": "r²SCAN", "program": "our DFT code", "energy_above_hull_meV_per_atom": 0, "magnetic_order_without_4f_moments": "antiferromagnetic"}, "notes_on_the_results": {"notes": ["There are imaginary modes at 6 of the 8 wavevectors that were calculated. The lowest calculated mode is 39i cm⁻¹ at the zone-boundary point q = (1, 0, 0). It has 95% of its kinetic energy on Pr, and moves the atoms mostly along b. Pr moves furthest. So the crystal would distort at 0 K, unless zero-point motion prevents it. Heat can make such a structure stable, which harmonic phonons can't show.", "The optical frequencies at Γ are without the shift of the longitudinal modes, which takes none above the highest.", "The sums over the modes don't count as values, since they need every mode to be real. With every imaginary mode, which is 1.1% of all, taken as a real one of the same size, the sums over the zone give a mean frequency of 310 cm⁻¹, a zero-point energy of 57.7 meV per atom, and at 298 K an entropy of 23.8 and a heat capacity of 20.1 J/(K·mol of atoms). The lowest gap in the spectrum runs from 668 to 685 cm⁻¹.", "The forces are those of its calculated antiferromagnetic order at 0 K.", "The remaining notes are on the crystal's structure and ground state.", "The ground state's band edges weren't searched for again with spin–orbit coupling, so its gap with that may be too wide.", "Without a U, the gap in r²SCAN of a compound with moments on an open d shell can be several times too narrow."]}, "run_times": {"this_property": ["Our DFT code, r²SCAN single point, 176 runs (spin-polarised): from 48 s (44 atoms, 32 k-points) to 3.6 min (88 atoms, 16 k-points) on 16 vCPUs (AMD EPYC), summing to 6.2 h.", "Our DFT code, PBEsol+U single point, 2 runs (44 atoms, spin-polarised): 17 s (18 k-points) and 45 s (75 k-points) on 16 vCPUs (AMD EPYC).", "Our DFT code, PBEsol+U relaxation (44 atoms, 18 k-points, spin-polarised, 7 steps): 2.0 min on 16 vCPUs (AMD EPYC).", "Our DFT code, PBEsol+U single point with band energies, 2 runs (44 atoms, 75 k-points, spin-polarised): 60 s (bands at 27 k-points) and 2.5 min (bands at 68 k-points) on 16 vCPUs (AMD EPYC).", "Our DFT code, PBEsol+U DFPT permittivity and Born charges with their ground state (44 atoms, 40 k-points, 144-point k-mesh for the field's response in a reduced basis, spin-polarised): 17 min on 32 vCPUs (Intel Xeon).", "phonopy, phonon spectrum and thermal properties from given force constants (22 atoms): 7 s on 4 vCPUs (AMD EPYC).", "phonopy, phonon density of states from given force constants (22 atoms): 3 s on 4 vCPUs (AMD EPYC).", "phonopy, phonon dispersion from given force constants (22 atoms): 2 s on 4 vCPUs (AMD EPYC).", "Together these used 109 vCPU-hours."]}}